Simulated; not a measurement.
{"formula": "Li3PO4", "space_group": "Pnma", "property": "band gap", "method": {"name": "HSE06, without phonons or spin–orbit coupling, but for the values that name the coupling", "program": "dft"}, "notes": ["Coordinates of k are in the reciprocal axes of the conventional cell."], "values": {"band_gap_eV": 7.87, "gap_type": "direct", "valence_top_at": "Γ", "conduction_bottom_at": "Γ", "least_direct_gap_eV": 7.87, "band_gap_with_spin_orbit_eV": 7.87}, "measured": ["The measured optical gap is 8.37 eV, where the absorption coefficient reaches 100 cm⁻¹, at 78 K, by optical absorption, on a single crystal, taken here to be of the form with space group Pnma (Harbach and Fischer, Physica Status Solidi (b), 1974).", "A measured optical gap includes the effect of vibrations, which usually narrow it, by as much as 1 eV in the widest gaps. The exciton's binding lowers it too, and only some calculations include that. It can lie above a calculated one where the gap is indirect or forbidden, or where it is read from a Tauc plot, which depends on the kind of transition that is assumed.", "Measured: band gap 8.0 eV (γ, single crystal).", "Measured: optical gap 8.16 eV (single crystal, 293 K, optical absorption edge at K = 100 cm-1)."], "structure": {"cell": {"a": 10.444, "b": 6.092, "c": 4.906}, "sites": [["Li", "4c", 0.076, 0.25, 0.2024], ["Li", "8d", 0.1639, 0.5018, 0.8033], ["P", "4c", 0.4118, 0.25, 0.8089], ["O", "4c", 0.051, 0.25, 0.7951], ["O", "4c", 0.4109, 0.25, 0.1241], ["O", "8d", 0.1586, 0.5428, 0.2053]], "relaxed_in": "r²SCAN", "starting_structure": "a measured one from the Crystallography Open Database"}, "ground_state": {"method": "r²SCAN", "program": "dft", "energy_above_hull_meV_per_atom": 0, "band_gap_eV": 6.7, "magnetic_order": "none"}, "notes_on_the_results": {"notes": ["The valence bands are as high at the zone-boundary point k = (0, 0.5, 0.5), to within 0.01 eV.", "Spin–orbit coupling doesn't change the gap in r²SCAN on this structure, and so is taken not to change HSE06's."], "on_the_method": {"known_error": "In our tests on 19 crystals other than halides to which it gave over 6 eV, HSE06 missed the measured gap, mostly an edge of absorption, by 0.65 eV on average, and was usually too narrow."}}, "run_times": {"this_property": ["HSE06 single point with band energies (32 atoms, 18 k-points, bands at 7 k-points): 33 s on 16 vCPUs (AMD EPYC).", "r²SCAN+SOC single point with band energies (32 atoms, 36 k-points, with a search for the band edges over many further k-points): 20 s on 16 vCPUs (AMD EPYC).", "Together these used 14 vCPU-minutes.", "Of these, the runs added for a study of the band edges with spin–orbit coupling (methods run: r²SCAN+SOC) used 5.3 vCPU-minutes.", "A calculation may also rest on runs that weren't added for it."]}}